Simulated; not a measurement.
{"property": "energy of a planar fault", "host": "Al", "host_structure": "fcc", "fault": "coherent twin boundary on (1 1 1)", "condition": "+3% of normal strain", "series": ["The coherent twin boundary on (1 1 1) in fcc Al, by normal strain"], "definition": "The energy is the excess over the perfect crystal, for each unit of the fault's area. The strain lies along the normal, with the plane's lattice held. Every functional's energy is at r²SCAN's constant normal stress, and counts the work done against that, which is most of the strain's effect, so their agreement on it says little.", "method": "r²SCAN, with plane waves and PAW, in a periodic cell of 14 atoms with no vacuum, and two boundaries in its 33 Å. The stacking defines the structure, so none was searched for. The atoms and the cell relaxed along the normal, keeping the threefold symmetry. The plane waves faded out smoothly about a cutoff of 300 eV, with Gaussian smearing of 0.2 eV, and energies are taken to zero width. It was relaxed on 22×22×2 k-points, and its energy is on 39×39×4. The DFT code's search for lower electronic states ran on each final structure, and included magnetic ones. PBEsol, RPBE and LDA repeated it as single points on r²SCAN's structures, at 300, 300 and 300 eV. The structures were scaled by 1.005 for PBEsol, 1.018 for RPBE and 0.997 for LDA, which brings the pure host to that functional's own volume. There is no spin–orbit coupling, and no vibration or temperature. Neighbours are listed out to 3.45 Å, or to 1.22 times the nearest one's distance if that is more.", "known_errors": "Against measured intrinsic faults in eight fcc metals, three of them from compilations, the median error was 7% (11 mJ/m²) in r²SCAN, 9% in PBEsol and 21% in RPBE. Other stackings weren't checked, nor any hcp metal but Co. Cells half as long again moved 14 faults' energies by 1.2 mJ/m² (0.5%) on average, and at most by 9 (2.5%). A metal's expansion is an estimate, corrected by the finer mesh's stress and a guessed stiffness, and can differ by 0.05 Å from its relaxed structure's. The effect of strain or of carriers hasn't been checked against measurements.", "fault_energy_mJ_per_m2": {"r2SCAN": 55.4, "PBEsol": 45.4, "RPBE": 43.1, "LDA": 47.7}, "agreement": "The methods agree on the sign. They span 12.3, or 26% of their mean size.", "at_the_fault_r2SCAN": {"energy_for_each_cell_of_the_plane_meV": 23.9, "area_of_that_cell_ang2": 6.91, "on_the_coarser_mesh_mJ_per_m2": 56.5, "expansion_along_the_normal_ang": 0.02, "layers_by_cubic_or_hexagonal_stacking": "ccchcccccchccc", "nearest_inequivalent_atoms": [{"element": "Al", "height_ang": -4.76, "stacking": "cubic", "neighbours_ang": "6 Al at 2.825, 3 Al at 2.874, 3 Al at 2.880", "bader_charge_e": 0.0}, {"element": "Al", "height_ang": -2.39, "stacking": "cubic", "neighbours_ang": "6 Al at 2.825, 3 Al at 2.874, 3 Al at 2.896", "bader_charge_e": 0.02}, {"element": "Al", "height_ang": 0.0, "stacking": "hexagonal", "neighbours_ang": "6 Al at 2.825, 6 Al at 2.896", "bader_charge_e": -0.02}]}, "perfect_crystal_r2SCAN": {"space_group": "Fm-3m (225)", "unstrained_cell_to_which_the_indices_refer": {"a_ang": 3.995, "b_ang": 3.995, "c_ang": 3.995, "alpha": 90.0, "beta": 90.0, "gamma": 90.0}, "bulk_modulus_at_fixed_shape_and_sites_GPa": 92, "stress_xx_yy_zz_GPa_tension_positive": [1.6, 1.6, 4.0], "atoms": [{"element": "Al", "neighbours_ang": "6 Al at 2.825, 6 Al at 2.882", "bader_charge_e": 0.0}]}, "structure_r2SCAN": {"space_group": "P6_3/mmc (194)", "cell_ang": [[2.825, 0.0, 0.0], [1.412, 2.446, 0.0], [0.0, 0.0, 33.269]], "atoms_ang": ["Al 0.000 0.000 -0.008", "Al 2.825 1.631 2.366", "Al 1.412 0.815 4.732", "Al 0.000 0.000 7.125", "Al 1.412 0.815 9.517", "Al 2.825 1.631 11.883", "Al 0.000 0.000 14.258", "Al 1.412 0.815 16.627", "Al 2.825 1.631 19.001", "Al 0.000 0.000 21.367", "Al 1.412 0.815 23.759", "Al 0.000 0.000 26.152", "Al 2.825 1.631 28.518", "Al 1.412 0.815 30.892"]}, "run_times": ["r²SCAN relaxation of the perfect crystal, in the DFT code (1 atoms): 9 s on 8 vCPUs (AMD EPYC).", "r²SCAN relaxation of a fault, with single points of it and of the perfect crystal, in the DFT code (14 atoms): 66 s on 16 vCPUs (AMD EPYC).", "PBEsol search for the perfect crystal's volume, in the DFT code (1 atoms): 4 s on 8 vCPUs (AMD EPYC).", "PBEsol single points on r²SCAN's structures, in the DFT code (14 atoms): 32 s on 16 vCPUs (AMD EPYC).", "RPBE search for the perfect crystal's volume, in the DFT code (1 atoms): 5 s on 8 vCPUs (AMD EPYC).", "RPBE single points on r²SCAN's structures, in the DFT code (14 atoms): 33 s on 16 vCPUs (AMD EPYC).", "LDA search for the perfect crystal's volume, in the DFT code (1 atoms): 4 s on 8 vCPUs (AMD EPYC).", "LDA single points on r²SCAN's structures, in the DFT code (14 atoms): 35 s on 16 vCPUs (AMD EPYC)."]}